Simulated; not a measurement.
{"formula": "Na2Cu2ZrS4", "space_group": "C2/m", "property": "electric field gradients and quadrupole couplings", "method": {"name": "r²SCAN", "program": "dft", "known_error": "In our tests on 74 crystals, 83 quadrupole couplings of various elements lay typically 10% from the measured ones, and within 25% four times in five, though small ones can be far off."}, "notes": ["The gradients are for atoms at rest. Vzz is the tensor's principal value of largest size. A coupling is the size of eQVzz/h, for the isotope's tabulated quadrupole moment Q (Stone, IAEA, INDC(NDS)-0833, 2021). A site's number counts its element's sites in the structure's order.", "The remaining notes are on the crystal's structure and ground state.", "r²SCAN puts Cu's and Ag's filled d levels too high, so such a compound's gap is typically 0.6 to 1.1 eV too narrow, and can close."], "caution": "Some of these results are doubtful; see the notes after them.", "structure": {"cell": {"a": 13.676, "b": 3.728, "c": 7.068, "beta": 112.45}, "sites": [["Na", "4i", 0.138, 0, 0.5591], ["Cu", "4i", 0.32, 0, 0.0116], ["Zr", "2a", 0, 0, 0], ["S", "4i", 0.2045, 0, 0.2008], ["S", "4i", 0.4891, 0, 0.2469]], "relaxed_in": "r²SCAN", "starting_structure": "a calculated one from the Materials Project"}, "values": {"sites": {"Na": {"Vzz_1e21_V_per_m2": -0.42, "asymmetry": 1.0, "isotope": "23Na", "quadrupole_coupling_size_MHz": 1.05, "highest_NQR_line_MHz": 0.607}, "Cu": {"Vzz_1e21_V_per_m2": 1.81, "asymmetry": 0.33, "Vzz_axis": "at 38° to its shortest bond (to S)", "isotope": "63Cu", "quadrupole_coupling_size_MHz": 9.63, "highest_NQR_line_MHz": 4.91}, "Zr": {"Vzz_1e21_V_per_m2": -3.13, "asymmetry": 0.93, "isotope": "91Zr", "quadrupole_coupling_size_MHz": 13.3, "highest_NQR_line_MHz": 3.56}, "S1": {"Vzz_1e21_V_per_m2": 3.36, "asymmetry": 0.77, "isotope": "33S", "quadrupole_coupling_size_MHz": 5.63, "highest_NQR_line_MHz": 3.08}, "S2": {"Vzz_1e21_V_per_m2": 2.11, "asymmetry": 0.92, "isotope": "33S", "quadrupole_coupling_size_MHz": 3.54, "highest_NQR_line_MHz": 2.0}}}, "ground_state": {"method": "r²SCAN", "program": "dft", "energy_above_hull_meV_per_atom": 1, "magnetic_order": "none"}, "notes_on_the_results": {"notes": ["By Löwdin's projections, Cu's d orbitals hold 9.77 electrons, and dxy + dx²−y² − (dxz + dyz)/2 − dz² is +0.02, with z along the axis of Vzz. These counts move charge from anions to cations, so they compare only between sites with like neighbours, and to about 0.03 electron. A positive imbalance makes Vzz more positive, but uneven p orbitals, which aren't counted, often outweigh it.", "Where the asymmetry is near 1, Vzz's sign and axis say little."]}, "run_times": {"this_property": ["r²SCAN single point with electric field gradients (9 atoms, 240 k-points): 13 s on 4 vCPUs (AMD EPYC).", "r²SCAN single point (9 atoms, 240 k-points): 19 s on 4 vCPUs (AMD EPYC).", "Together these used 2.1 vCPU-minutes."]}}